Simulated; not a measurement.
{"formula": "La5Al", "space_group": "Cmmm", "property": "orbital make-up of the electronic states", "method": {"name": "r²SCAN, with Löwdin's projections of the states", "program": "our DFT code", "known_error": "In our tests on 61 crystals, our DFT code and VASP agreed within 0.05 eV on a centre and 1 point on a share nine times in ten, but another choice of orbitals often changes a share by 10 to 60% of itself, and typically moves a centre by 0.1 eV, or by 0.3 for an early metal's d and 0.7 for a metal's p."}, "notes": ["Our DFT code projects the states on free atoms' orbitals, made orthogonal by Löwdin's method, and our own script averages over energy, so counts and shares are approximate.", "A shell's centre is the mean energy of the middle 80% of its filled states, over all its element's atoms, and its marks are the means around their 10% and 90% points. Its count includes its share of the bonds, so a formally empty shell has one too.", "Energies are from the Fermi level, and states are counted down to −12 eV, or −17 for La 5d and Al 3p. A shell may have gaps between its marks, so its centre is a mean and needn't be a level. Weight in a distant band can pull a mark far out, and the centre too.", "Densities of states are of both spins, and are converged to about 5%, except beside narrow peaks and in dips. Those at the Fermi level are averaged over about 0.1 eV, so beside a steep edge they take in its tail.", "The rest of the states lies in shells that aren't named, such as most elements' outer s, or in no orbital, as between the atoms. Most metals' empty p shells aren't projected on, so their neighbours' counts and shares take in part of that weight.", "The d shell of La is wide enough to take in part of the neighbours' states, so its weight in the filled states and at the Fermi level can be too high.", "The f shell of La is empty in the free atom, so its count is mixed in from other states, and its weight in the filled states and at the Fermi level depends much on the projection."], "caution": "The crystal's structure or ground state is in some doubt; see the notes after the results.", "structure": {"cell": {"a": 4.982, "b": 15.964, "c": 4.97}, "sites": [["La", "2a", 0, 0, 0], ["La", "4i", 0, 0.3481, 0], ["La", "4j", 0, 0.1654, 0.5], ["Al", "2c", 0.5, 0, 0.5]], "relaxed_in": "r²SCAN", "starting_structure": "a calculated one from the Alexandria database"}, "values": {"filled_shells": {"La 5d": {"electrons_per_atom": 2.3, "centre_eV": -0.98, "lower_mark_eV": -2.6, "upper_mark_eV": -0.2}, "La 4f": {"electrons_per_atom": 0.1, "centre_eV": -0.64, "lower_mark_eV": -1.6, "upper_mark_eV": -0.1}, "Al 3p": {"electrons_per_atom": 2.0, "centre_eV": -1.26, "lower_mark_eV": -2.0, "upper_mark_eV": -0.4}}, "states_at_the_fermi_level_per_eV_per_atom": 1.17, "mean_states_per_eV_per_atom_in_ranges_from_the_fermi_level": {"−1.5 to 0 eV": 1.38, "−0.3 to 0 eV": 1.16, "0 to 0.3 eV": 1.36, "0 to 1.5 eV": 1.47}, "shares_at_the_fermi_level_percent": {"La 5d": 76, "La 4f": 9, "Al 3p": 6, "the rest": 9}, "states_at_the_fermi_level_per_eV_per_atom_of_its_element": {"La 5d": 1.07, "La 4f": 0.13, "Al 3p": 0.42}}, "ground_state": {"method": "r²SCAN", "program": "our DFT code", "energy_above_hull_meV_per_atom": 62, "magnetic_order": "none"}, "notes_on_the_results": {"notes": ["Within 1.5 eV of the Fermi level the density of states, per eV and atom and averaged over about 0.1 eV, is highest (1.76) at +1.30 eV. Within 1.5 eV of the Fermi level it is lowest (1.12) at +0.50 eV.", "The remaining notes are on the crystal's structure and ground state.", "Another structure of this formula, one from Alexandria in space group Cm, lies 10 meV per atom below the crystal."]}, "run_times": {"this_property": ["Our DFT code, r²SCAN single point with density of states (6 atoms, 448 k-points, 2,548-point k-mesh for the density of states): 23 s on 16 vCPUs (AMD EPYC)."]}}